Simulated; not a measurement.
{"fragment": "Cl", "formula": "Cl", "face": "Al₃Sc(111)", "about": "Part of a network of reactions for the thermal atomic layer deposition of Al3Sc on itself. The slab was cut from the crystal at rev-vdW-DF2's lattice (a = 4.094 Å), and is 7.3 Å thick, with its lowest 50% of atoms held and Al and Sc outermost. In rev-vdW-DF2 it had the lowest surface energy of 9 endings of 5 low-index faces that aren't polar, each in its smallest cell, at chemical potentials midway between those of the film's equilibria with its two neighbouring solids. In rev-vdW-DF2's tests of this slab with Cl, CO and an adatom, a finer k-mesh than the energies' moved an energy of adsorption by up to 0.03 eV (2.3%), a wider cell (where the site was the same) by 0.04 eV (2.8%), and more held layers by 0.11 eV (7.6%), where the percentages are of those energies' mean size.", "method": "Plane-wave PAW DFT. rev-vdW-DF2 made the structures and vibrations, from starts that learned potentials proposed, and r²SCAN+rVV10, optB88-vdW and RPBE are single points on those structures. optB88-vdW is close kin to rev-vdW-DF2, so their agreement shows little, and RPBE has no dispersion, so it binds large fragments too weakly. A star marks what is adsorbed. Each fragment is alone in its cell on a clean face, where a film that grows is crowded and rough. Energies are electronic, with no zero-point energy unless they say so. The slab is Al48Sc16, with its lowest 32 atoms held, in a cell of 1.16 nm² by 22.5 Å, with a dipole correction. Its k-mesh is 2×2 shifted for structures and 3×3 shifted for energies, which are extrapolated from a Gaussian smearing of 0.2 eV. Each energy had a search for lower electronic states. rev-vdW-DF2's also tested for a magnet, and the other methods have spin only where it found one. Free molecules and solids were relaxed in rev-vdW-DF2 too, in cells and meshes of their own, and each method has one cutoff for them and the slab. Atoms count as bonded within 1.22 times the sum of their covalent radii plus 0.1 Å, and hollows of different stacking aren't told apart. Wavenumbers are with the slab held still, so by the reduced mass the stretch of a bond to one of its atoms is too low, by up to about half where that atom is much the lighter.", "search": "The learned potential PET-MAD relaxed 32 starts, which were made by docking it at random sites. Another learned potential relaxed 48 more starts. DFT relaxed 4 of the proposed structures.", "known_errors": ["Against 9 binding energies of H, O and small molecules on Ru, Rh and Ir, derived from measurements, the mean absolute error was 0.33 eV (29% of the mean size) in rev-vdW-DF2, 0.49 (43%) in r²SCAN+rVV10, 0.33 (29%) in optB88-vdW and 0.29 (25%) in RPBE. In rev-vdW-DF2, all of them were too strong. RPBE's error is mostly that of NH₃ and two alkanes, which it binds too weakly or not at all. In rev-vdW-DF2, 7 differences between them of over 0.2 eV (0.61 on average) were 25% off, and 100% had the right sign. So rev-vdW-DF2 missed our pass mark (0.2 eV and 25%, with differences under 50% off and 85% right in sign). Trends between faces are barely tested. No measured case had a halogen, a precursor or a large ligand, or was on Mo or a compound.", "A random 75 early fragments were searched again, about three times as hard and from another seed. In rev-vdW-DF2 that found a state over 0.1 eV lower (3% of a mean formation energy) in 6 of them, by at most 0.8 eV. The larger ones among them had had about 50 to 65 starts on PET-MAD, where later ones have 112."], "adsorption_energy_eV": {"reaction": "Cl(g) → Cl*", "unpaired_electrons_in_the_gas": 1, "rev-vdW-DF2": -4.02, "r²SCAN+rVV10": -4.07, "optB88-vdW": -4.02, "RPBE": -3.52, "range": "0.55 eV, 14% of their mean size (0.05 eV without RPBE)", "signs": "agree"}, "formation_energy_eV": {"reaction": "HCl(g) → Cl* + 0.5 H2(g)", "rev-vdW-DF2": -1.74, "r²SCAN+rVV10": -1.8, "optB88-vdW": -1.81, "RPBE": -1.32, "range": "0.49 eV, 29% of their mean size (0.07 eV without RPBE)", "signs": "agree"}, "desorption": {"about": "Whole, by detailed balance with an ideal gas, assuming that every collision sticks with no barrier, on 15 sites a nm². It may react sooner. The adsorbate's atoms vibrate harmonically on a rigid slab, with imaginary modes and those under 50 cm⁻¹ raised to that, which understates the entropy of what is loosely bound.", "°C": [200, 300, 400], "rev-vdW-DF2_zero_point_change_on_adsorbing_eV": 0.02, "free_energy_of_adsorption_at_10_Pa_eV": {"rev-vdW-DF2": [-3.05, -2.85, -2.65], "r²SCAN+rVV10": [-3.1, -2.9, -2.7], "optB88-vdW": [-3.05, -2.85, -2.65], "RPBE": [-2.55, -2.35, -2.15]}, "log10_rate_constant_per_s": {"rev-vdW-DF2": [-28.4, -21.0, -15.8], "r²SCAN+rVV10": [-28.9, -21.4, -16.1], "optB88-vdW": [-28.3, -20.9, -15.8], "RPBE": [-23.1, -16.6, -12.1], "range": [5.8, 4.8, 4.0], "range_without_RPBE": [0.6, 0.5, 0.3]}}, "in_rev-vdW-DF2": {"bonded": "Cl to 1 Al and 1 Sc", "bonds_to_the_slab_Å": {"Cl1–Al(s)": [2.45], "Cl1–Sc(s)": [2.52]}, "bader_charge_e": -0.81, "work_function_eV": {"clean": 4.43, "with_it": 4.53}, "d_band_centre_of_the_bonded_atoms_when_clean_eV": 1.95, "largest_move_of_a_slab_atom_Å": 0.19, "wavenumbers_cm-1": "52 119 224", "poses_and_their_eV_above_it_on_the_structures_mesh": [["Cl to 1 Al and 1 Sc", 0.0], ["Cl to 2 Al and 1 Sc", 0.01], ["Cl to 1 Sc", 0.17]], "structure_Å": "Cl1 0.00 0.00 1.89; Sc(s) 1.11 -1.12 -0.07; Al(s) -0.33 1.48 -0.04"}, "run_times": ["a search for a fragment's poses with the learned potential PET-MAD (65 atoms): 57 s on 16 vCPUs (AMD EPYC).", "relaxations with a learned potential, and not DFT (65 atoms): 3 s on one shared H100.", "rev-vdW-DF2 relaxation of a slab, 5 runs (64 to 65 atoms): 17 to 70 s each on 16 vCPUs (AMD EPYC).", "rev-vdW-DF2 single point on a slab, with a search for lower electronic states, 4 runs (64 to 65 atoms): 12 to 199 s each on 16 vCPUs (AMD EPYC, Intel Xeon).", "r²SCAN+rVV10 single point on a slab, with a search for lower electronic states, 2 runs (64 to 65 atoms): 69 to 86 s each on 16 vCPUs (AMD EPYC).", "optB88-vdW single point on a slab, with a search for lower electronic states, 2 runs (64 to 65 atoms): 29 to 30 s each on 16 vCPUs (AMD EPYC).", "RPBE single point on a slab, with a search for lower electronic states, 2 runs (64 to 65 atoms): 23 to 25 s each on 16 vCPUs (AMD EPYC).", "rev-vdW-DF2 force constants of an adsorbate by finite differences in the DFT code (65 atoms): 79 s on 16 vCPUs (AMD EPYC)."]}